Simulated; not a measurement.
{"what": "The passage of one Al atom through monolayer 1T-PtSe₂ with one Se vacancy in the upper face.", "series": ["Metals through monolayer 1T-PtSe₂ with one Se vacancy in the upper face (the metal changes)", "Al through openings in monolayer 1T-PtSe₂ (the opening changes)", "Al through sheets with one chalcogen vacancy in the upper face (the sheet changes)"], "method": "Plane-wave PAW DFT in our DFT code, with a smooth cutoff about 570 eV, Gaussian smearing of 0.01 eV, a dipole correction and a search for lower electronic states at each minimum and top. Structures, and every value that names no other method, are from r²SCAN+rVV10 on Γ alone, at its own lattice constant. The values of HSE06+rVV10, rev-vdW-DF2, RPBE are single points at those structures, and not their own minima or saddles. HSE06's rVV10 has our DFT code's own fitted damping. RPBE has no dispersion. VASP 6.6.1 repeated r²SCAN+rVV10's single points with its own PAW datasets, at 600 eV. Each value under energies includes the change that r²SCAN+rVV10 gave on a Γ-centred 3×3 k-mesh. The periodic cell is neutral, with one guest, and the sheet free-standing, with no substrate, metal film or field. Energies are static, with no zero-point or thermal terms, and with collinear spin and no spin–orbit coupling.", "search": "The learned potential PET-MAD-S 1.6 proposed the structures: it dropped the atom on up to ten spots of each face (or of one, where they're alike) and put it at 16 random places in the sheet, all within 2.7 Å of the defect's middle, and relaxed 15 ways through, of which 1 had its minima relaxed in DFT. The minima and tops given here were then relaxed in r²SCAN+rVV10, with every atom free and the cell fixed, the tops by a climbing elastic band. The atom was also dropped into the widest channel in r²SCAN+rVV10 itself. The path is the lowest over all those hops, which may be joined through copies by symmetry. Hops that looked far lower than the highest weren't climbed. No path was tried on which the atom stays behind in place of one of the sheet's, so a lower route may exist.", "lab_check": "The barriers are unchecked, as we found no measured one for a metal's passage through a known opening. Against related measurements, mostly on supported sheets or bulk crystals, r²SCAN+rVV10 missed two of our marks. Taking a top under the free atom's energy plus 0.3 eV as passable, it gave 4 of 5 reported outcomes (3 of them inferred with DFT's help), but not the only one that was blocked, Au at bilayer silica. For K on graphene it gave a binding 46% (0.46 eV) stronger, and a height just over 7% lower, than those on graphite, against marks of 25% and 7%. It met our marks on 6 bond lengths in graphene's holes (1.2% off on average; 4 are EXAFS fits of N-doped carbon powders) and on adatoms' sites and magnetism (5 of 6 right, but not Co's site).", "known_errors": "The search can miss a lower path or minimum. A second one, with other random starts and twice the effort, moved 5 of 58 random cases' barriers by over 0.1 eV: one down by 0.4 eV (53%), and four up by 8 to 14%. Another learned potential led DFT to a barrier over 0.1 eV lower in 2 of 27 (by 4 to 5%), and to such a deeper minimum in 1 of 28 (by 7% of its binding). Cells about twice as large moved 10 barriers by 0.05 eV on average (1.5% of their mean, but 45% of the smallest), and their binding energies by up to 7%, though the cases that depend most on the k-mesh weren't among them. In 4 cases VASP, on the same structures, differed by up to 0.02 eV in the barrier (at most 8%) and up to 0.13 eV in the binding energy (29% of that one).", "definitions": "A minimum counts if the guest has pulled none of the sheet's atoms from its place and lies within 3.5 Å of the defect's axis, or else only where no other was found. A landing is the lowest such one that an atom dropped from that side relaxed into, which can lie within the sheet, or at which the proposed paths stopped at over 1.8 Å from the middle on that side, if the way from there has the same top. A barrier is the path's top over that landing, so it leaves out the energy to get away again afterwards. The binding energy is the free atom's and the empty sheet's, less that of the deepest minimum that counts, which needn't lie on the path. A height is over the sheet's middle plane, as that lies about the atom. The solid metal is fcc Al.", "doubts": ["Some of these results are doubtful; see the notes after them."], "empty_sheet": {"cell": "Pt16Se31", "unstrained_lattice_constant_A": 3.684, "faces_are_alike": false, "widest_straight_channel_radius_to_the_nuclei_A": 2.09, "cell_moment_muB": {"r²SCAN+rVV10": 0.0, "HSE06+rVV10": 0.0, "rev-vdW-DF2": 0.0, "RPBE": 0.0, "r²SCAN+rVV10 in VASP": 0.0}, "highest_filled_and_lowest_empty_level_from_the_upper_vacuum_eV": {"r²SCAN+rVV10": [-5.75, -4.65], "HSE06+rVV10": [-5.93, -4.52]}, "about": "This is the lowest form that was found from starts near the plain cut. One whose atoms have hopped to other sites could be lower.", "largest_move_as_the_opening_relaxed_A": 0.09}, "free_atom_moment_muB": {"r²SCAN+rVV10": 1.0, "HSE06+rVV10": 1.0, "rev-vdW-DF2": 1.0, "RPBE": 1.0, "r²SCAN+rVV10 in VASP": 1.0}, "energies": {"barrier_from_above_eV": {"r²SCAN+rVV10": 2.63, "HSE06+rVV10": 2.83, "rev-vdW-DF2": 2.38, "RPBE": 2.18, "r²SCAN+rVV10 in VASP": 2.59}, "barrier_from_below_eV": {"r²SCAN+rVV10": 0.04, "HSE06+rVV10": 0.18, "rev-vdW-DF2": 0.11, "RPBE": 0.11, "r²SCAN+rVV10 in VASP": 0.02}, "binding_energy_eV": {"r²SCAN+rVV10": 4.81, "HSE06+rVV10": 4.91, "rev-vdW-DF2": 4.27, "RPBE": 3.66, "r²SCAN+rVV10 in VASP": 4.82}, "top_over_the_free_atom_eV": {"r²SCAN+rVV10": -2.18, "HSE06+rVV10": -2.09, "rev-vdW-DF2": -1.89, "RPBE": -1.47, "r²SCAN+rVV10 in VASP": -2.23}, "deepest_minimum_over_the_solid_metal_eV": {"r²SCAN+rVV10": -1.07}, "top_over_the_solid_metal_eV": {"r²SCAN+rVV10": 1.55}}, "agreement": {"barrier_from_above": "The 4 functionals span 0.65 eV (25% of r²SCAN+rVV10's value), and agree on the sign.", "binding_energy": "The 4 functionals span 1.25 eV (26% of r²SCAN+rVV10's value), and agree on the sign.", "top_over_the_free_atom": "The 4 functionals span 0.71 eV (33% of r²SCAN+rVV10's value), and agree on the sign."}, "rates": {"about": "log₁₀ of the passages a second of an atom at the upper landing, by Arrhenius's law with an assumed, and not calculated, attempt frequency of 10¹³ per second. It leaves out getting away on the far side, and the atom's leaving by easier ways.", "at_100_C": {"r²SCAN+rVV10": -22.5, "HSE06+rVV10": -25.2, "rev-vdW-DF2": -19.1, "RPBE": -16.4, "spread_in_decades": 8.8}, "at_400_C": {"r²SCAN+rVV10": -6.7, "HSE06+rVV10": -8.2, "rev-vdW-DF2": -4.8, "RPBE": -3.3, "spread_in_decades": 4.9}}, "landing_from_above": {"height_A": 0.75, "nearest_neighbours_A": {"Pt": [2.33, 2.33, 2.37]}, "guest_hirshfeld_moment_muB": 0.03, "guest_bader_charge_e": 2.05, "largest_move_of_a_sheet_atom_A": 0.24, "cell_moment_muB": {"r²SCAN+rVV10": 1.0, "HSE06+rVV10": 1.0, "rev-vdW-DF2": 1.0, "RPBE": 1.0, "r²SCAN+rVV10 in VASP": 1.0}, "highest_filled_and_lowest_empty_level_from_the_upper_vacuum_eV": {"r²SCAN+rVV10": [-5.23, -5.17], "HSE06+rVV10": [-5.45, -5.13]}}, "landing_from_below": {"height_A": -2.17, "nearest_neighbours_A": {"Se": [2.37, 2.39, 2.39]}, "guest_hirshfeld_moment_muB": 0.0, "guest_bader_charge_e": 1.68, "largest_move_of_a_sheet_atom_A": 0.2, "cell_moment_muB": {"r²SCAN+rVV10": 1.0, "HSE06+rVV10": 1.0, "rev-vdW-DF2": 1.0, "RPBE": 1.0, "r²SCAN+rVV10 in VASP": 1.0}, "highest_filled_and_lowest_empty_level_from_the_upper_vacuum_eV": {"r²SCAN+rVV10": [-5.1, -4.77], "HSE06+rVV10": [-5.45, -4.66]}}, "top_of_the_path": {"height_A": -1.19, "nearest_neighbours_A": {"Se": [2.31, 2.31, 2.31], "Pt": [2.49, 2.49, 2.52]}, "guest_hirshfeld_moment_muB": 0.03, "guest_bader_charge_e": 2.18, "largest_move_of_a_sheet_atom_A": 0.33, "cell_moment_muB": {"r²SCAN+rVV10": 1.0, "HSE06+rVV10": 3.0, "rev-vdW-DF2": 1.0, "RPBE": 1.0, "r²SCAN+rVV10 in VASP": 1.0}, "about_the_moments": "On the finer k-mesh r²SCAN+rVV10 gives the cell 1.44 μB, so these moments, and the splitting of any levels, come partly from the coarser one.", "highest_filled_and_lowest_empty_level_from_the_upper_vacuum_eV": {"r²SCAN+rVV10": [-5.05, -5.0], "HSE06+rVV10": [-5.34, -4.92]}, "energy_of_bending_the_sheet_alone_eV": 1.5}, "path": {"about": "From above to below, in r²SCAN+rVV10, without the finer mesh. Energies count from the landing from above, and the images' include the smearing's entropy.", "steps": [{"minimum_eV": 0.0, "height_A": 0.75, "nearest_neighbours_A": {"Pt": [2.33, 2.33, 2.37]}}, {"hop": "climbed", "top_eV": 2.0, "images_height_A": [0.75, 0.57, 0.31, -0.27, -0.74, -1.19, -1.91, -2.17], "images_eV": [0.0, 0.11, 0.33, 1.0, 1.61, 2.0, 1.82, 1.8], "images_cell_moment_muB": [1.0, 1.0, 1.0, 1.0, 3.0, 1.0, 1.0, 1.0]}, {"minimum_eV": 1.8, "height_A": -2.17, "nearest_neighbours_A": {"Se": [2.37, 2.39, 2.39]}}], "crosses_this_far_from_the_axis_A": 0.0}, "structures": {"about": "Cartesian positions in Å, from r²SCAN+rVV10, of the guest and of 24 of the sheet's atoms about its way.", "cell": [[14.737, 0.0, 0.0], [-7.368, 12.763, 0.0], [0.0, 0.0, 17.0]], "empty": ["Pt -1.81 1.04 -0.08", "Se -1.84 -1.06 -1.37", "Pt -3.67 4.24 0.03", "Se -1.80 3.12 1.31", "Se -3.71 2.14 -1.32", "Pt 1.83 -5.30 0.03", "Pt 0.00 -2.09 -0.08", "Se 1.81 -3.12 1.31", "Se 0.00 -4.29 -1.31", "Pt 1.81 1.04 -0.08", "Se 3.61 0.00 1.31", "Se 1.84 -1.06 -1.37", "Pt 0.00 4.24 -0.02", "Se 1.80 3.13 1.31", "Se 0.00 2.12 -1.37", "Pt 3.67 -2.12 -0.02", "Pt 5.50 1.06 0.03", "Pt 3.67 4.24 0.03", "Se 3.71 2.14 -1.32", "Pt -5.50 1.06 0.03", "Se -3.61 0.00 1.31", "Pt -1.83 -5.30 0.03", "Pt -3.67 -2.12 -0.02", "Se -1.81 -3.12 1.31"], "landing_from_above": ["Al -0.03 -0.02 0.77", "Pt -1.91 1.12 0.00", "Se -1.83 -1.06 -1.29", "Pt -3.71 4.27 -0.02", "Se -1.87 3.21 1.33", "Se -3.88 2.23 -1.47", "Pt 1.84 -5.34 -0.02", "Pt 0.02 -2.22 0.00", "Se 1.84 -3.23 1.33", "Se -0.01 -4.47 -1.47", "Pt 1.92 1.11 0.03", "Se 3.70 0.00 1.36", "Se 1.85 -1.05 -1.29", "Pt 0.00 4.26 0.02", "Se 1.85 3.21 1.36", "Se 0.02 2.13 -1.29", "Pt 3.69 -2.13 0.02", "Pt 5.53 1.07 -0.01", "Pt 3.69 4.26 -0.01", "Se 3.85 2.22 -1.45", "Pt -5.54 1.07 0.00", "Se -3.70 0.03 1.33", "Pt -1.85 -5.33 0.00", "Pt -3.68 -2.12 0.03", "Se -1.82 -3.22 1.33"], "landing_from_below": ["Al -0.01 -0.01 -2.32", "Pt -1.82 1.07 -0.22", "Se -1.94 -1.12 -1.52", "Pt -3.69 4.25 0.02", "Se -1.83 3.06 1.26", "Se -3.86 2.23 -1.42", "Pt 1.83 -5.32 0.02", "Pt 0.02 -2.11 -0.22", "Se 1.74 -3.11 1.26", "Se 0.00 -4.46 -1.42", "Pt 1.84 1.06 -0.20", "Se 3.55 0.03 1.29", "Se 1.95 -1.11 -1.52", "Pt 0.00 4.29 0.08", "Se 1.80 3.06 1.29", "Se 0.02 2.25 -1.52", "Pt 3.71 -2.15 0.08", "Pt 5.51 1.06 0.05", "Pt 3.67 4.24 0.05", "Se 3.79 2.19 -1.35", "Pt -5.51 1.07 0.04", "Se -3.55 0.06 1.26", "Pt -1.83 -5.30 0.04", "Pt -3.71 -2.14 0.08", "Se -1.73 -3.10 1.26"], "top_of_the_path": ["Al -0.01 0.00 -1.37", "Pt -1.91 1.13 -0.23", "Se -1.99 -1.15 -1.66", "Pt -3.70 4.26 0.04", "Se -1.84 3.07 1.26", "Se -3.93 2.26 -1.45", "Pt 1.84 -5.33 0.04", "Pt 0.02 -2.22 -0.23", "Se 1.74 -3.12 1.27", "Se 0.00 -4.53 -1.45", "Pt 1.93 1.11 -0.20", "Se 3.57 0.04 1.29", "Se 1.99 -1.14 -1.63", "Pt 0.00 4.28 0.09", "Se 1.82 3.08 1.29", "Se 0.01 2.30 -1.63", "Pt 3.71 -2.14 0.09", "Pt 5.52 1.07 0.05", "Pt 3.68 4.25 0.05", "Se 3.86 2.23 -1.39", "Pt -5.52 1.07 0.04", "Se -3.57 0.06 1.26", "Pt -1.84 -5.32 0.04", "Pt -3.70 -2.14 0.08", "Se -1.73 -3.12 1.26"]}, "notes_on_the_results": {"doubts": ["The finer k-mesh moved r²SCAN+rVV10's binding energy from 4.53 to 4.81 eV, so it probably depends on the cell's size too. On that mesh the guest leaves a band partly filled, which at this coverage costs an energy that a lone atom wouldn't pay.", "The finer k-mesh moved r²SCAN+rVV10's barrier from 2.00 to 2.63 eV, so it probably depends on the cell's size too. On that mesh the guest leaves a band partly filled, which at this coverage costs an energy that a lone atom wouldn't pay."]}, "run_times": ["relaxation with r²SCAN+rVV10 in our DFT code (3 atoms): 9 s on 8 vCPUs (AMD EPYC).", "starting structures, relaxed by the learned potential PET-MAD-S 1.6 (47 atoms): 26 s on 4 vCPUs (AMD EPYC).", "r²SCAN+rVV10 relaxations in our DFT code, with searches for lower electronic states, 20 runs (47 to 48 atoms): 102 to 383 s each on 16 vCPUs (AMD EPYC).", "a search for resting places and paths, by the learned potential PET-MAD-S 1.6 (48 atoms): 547 s on 8 vCPUs (AMD EPYC).", "r²SCAN+rVV10 climbing elastic band in our DFT code, with a search for lower electronic states at its top (48 atoms): 2,928 s on 16 vCPUs (AMD EPYC).", "single points in our DFT code, with searches for lower electronic states, by r²SCAN+rVV10, rev-vdW-DF2, RPBE, 5 runs (1 to 48 atoms): 358 to 2,552 s each on 16 vCPUs (AMD EPYC, Intel Xeon).", "HSE06+rVV10 single point in our DFT code, started from r²SCAN+rVV10's, with searches for lower electronic states, 5 runs (1 to 48 atoms): 23 to 85 s each on one H200.", "single points in our DFT code, with searches for lower electronic states, by r²SCAN+rVV10 (47 atoms): 179 s on 16 vCPUs (AMD EPYC).", "r²SCAN+rVV10 relaxation of the solid metal in our DFT code (1 atoms): 15 s on 8 vCPUs (AMD EPYC)."]}